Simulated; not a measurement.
{"formula": "Fe2Pt2Cu", "space_group": "C2/m", "property": "magnetic ground state among collinear orders", "method": {"name": "r²SCAN", "program": "dft", "known_error": "On metals of V to Ni other than oxides and halides in our tests, it told rightly whether a magnet has a net moment or is an antiferromagnet in 82 of 96, made strong magnets' net moments 14% too large on average, and gave moments to 13 of 22 that have no magnetic order. Its competing phases and elements may have used any of our builds. Put on one zero, their energies agreed within 0.13 meV per atom in nine of ten, but about one magnetic run in fifty ended in another state."}, "notes": ["The moments are spins alone, and a site's is that within a sphere whose radius is about 0.4 of its atom's shortest bond.", "The values with spin–orbit coupling rest on a further run, with no atom moved and the spins started along c. All the others leave it out.", "Moments that are too large can reverse the polarisation's sign, as they do in iron.", "r²SCAN puts the magnetic metals Cr, Fe and Co too low in energy beside many of their compounds, so one that has been made can seem unstable, most of all where that element is among its competing phases.", "In our tests r²SCAN made most magnetic metals' net moments too large, a few by over half. A weak moment can be several times too large, and even a large one may not be real."], "caution": "Some of these results are doubtful; see the notes after them.", "structure": {"cell": {"a": 8.238, "b": 3.842, "c": 6.017, "beta": 134.49}, "sites": [["Fe", "4i", 0.1993, 0, 0.6168], ["Pt", "4i", 0.4155, 0, 0.2078], ["Cu", "2a", 0, 0, 0]], "relaxed_in": "r²SCAN", "starting_structure": "a calculated one from the Alexandria database"}, "values": {"magnetic_order": "ferromagnetic", "kind_of_order_is_decided_in_this_method": true, "net_moment_μB_per_formula_unit": 7.01, "magnetisation_T": 1.2, "site_moments_μB": {"Fe": 3.22, "Pt": 0.37, "Cu": 0.05}, "spin_polarisation_at_fermi_level_percent": -39, "with_spin_orbit": {"sizes_of_spin_moments_μB": {"Fe": 3.21, "Pt": 0.36}, "net_spin_moment_μB_per_formula_unit": 6.98}, "without_it_on_the_same_k_points": {"sizes_of_spin_moments_μB": {"Fe": 3.22, "Pt": 0.37}, "net_spin_moment_μB_per_formula_unit": 7.02}, "list_of_orders": [{"order": "parallel spins", "energy_meV_per_magnetic_atom": 0}, {"order": "spins opposed in none of the Fe–Fe pairs at 2.51 Å, all at 2.83 Å and all at 3.71 Å", "energy_meV_per_magnetic_atom": 100}, {"order": "spins opposed in none of the Fe–Fe pairs at 2.51 Å, none at 2.83 Å and all at 3.71 Å", "energy_meV_per_magnetic_atom": 134}, {"order": "spins opposed in all of the Fe–Fe pairs at 2.51 Å, all at 2.83 Å and all at 3.71 Å", "energy_meV_per_magnetic_atom": 136}]}, "ground_state": {"method": "r²SCAN", "program": "dft", "energy_above_hull_meV_per_atom": 54}, "notes_on_the_results": {"notes": ["By their coarse meshes of k-points, the list's energies can be several meV off.", "The polarisation is averaged over about 0.1 eV, and is negative since it favours the minority spin.", "This is the lowest state found from 15 collinear starts. The list's distances and energies, per Fe, are from rougher runs with fewer k-points, on the structure relaxed from parallel spins. With the two compared states relaxed and with the full k-points, the best other state lies 87 meV per Fe higher. The list leaves out further states, from +140 up."]}}